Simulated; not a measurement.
{"formula": "BaO", "space_group": "P6_3/mmc", "property": "effective masses", "method": {"name": "r²SCAN without spin–orbit coupling or phonons, as the bare bands' conductivity masses, averaged over each edge's carriers at 300 K", "program": "The DFT code and BoltzTraP2 26.3.1", "known_error": "In our tests against HSE06 with spin–orbit coupling, r²SCAN's mean masses were 8% off for the electrons of 12 semiconductors and 13% off for the holes of nine, which were mostly too light."}, "notes": ["A carrier's mass is the harmonic mean over directions.", "The distance to the next band is the least at one k-point, among the states within 0.1 eV of the edge.", "The remaining notes are on the crystal's structure and ground state.", "A real form can lie above another if it is made at high pressure or temperature. DFT can also misrank two forms, as r²SCAN puts rutile above anatase, and hcp Co above bcc.", "The gap in r²SCAN is typically 20 to 30% too narrow, by our tests."], "values": {"electron_mass_mₑ": 0.58, "electron_masses_by_direction_mₑ": {"in the ab plane": 0.63, "along c": 0.5}, "electron_density_of_states_mass_mₑ": 1.3, "effective_density_of_conduction_states_at_300_K_per_cm3": 3.6e+19, "conduction_bottom_at": "M", "distance_to_the_next_conduction_band_eV": 2.28, "hole_mass_mₑ": 1.2, "hole_masses_by_direction_mₑ": {"in the ab plane": 1.8, "along c": 0.74}, "hole_density_of_states_mass_mₑ": 2.8, "effective_density_of_valence_states_at_300_K_per_cm3": 1.2e+20, "valence_top_at": "Γ", "distance_to_the_next_valence_band_eV": 0.0}, "measured": ["Measured on BaO (phase not stated): electron mass 0.59 m_e (600 K, Hall mobility).", "Measured on BaO (phase not stated): electron mass 0.86 m_e (500 to 700 K, polaron, Hall mobility)."], "structure": {"cell": {"a": 3.787, "c": 6.617}, "sites": [["Ba", "2c", "1/3", "2/3", 0.25], ["O", "2a", 0, 0, 0]], "relaxed_in": "r²SCAN", "starting_structure": "a calculated one from the Materials Project"}, "ground_state": {"method": "r²SCAN", "program": "dft", "energy_above_hull_meV_per_atom": 15, "magnetic_order": "none"}, "notes_on_the_results": {"notes": ["The remaining notes are on the crystal's structure and ground state.", "The crystal lies 15 meV per atom above another structure of this formula, a measured one (COD 9008599) in space group Fm-3m."]}, "run_times": {"this_property": ["r²SCAN single point with band energies, 6 runs (4 atoms, 144 k-points): from 2 s (bands at 18 k-points) to 11 s (bands at 265 k-points) on 4 vCPUs, summing to 37 s.", "BoltzTraP2, band interpolation and Boltzmann transport (4 atoms, 3 bands, 542 irreducible k-points): 69 s on 4 vCPUs (AMD EPYC).", "Together these used 7.1 vCPU-minutes."]}}